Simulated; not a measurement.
{"material": "amorphous SiO₂/largely crystalline HfO₂ with an oxide layer of 75% Eu and 25% U", "family": "dipole layers between amorphous silica and largely crystalline hafnia", "design": {"dopant": "Eu", "codopant": "U", "share": 25}, "added_cations_1e14_per_cm2": {"Eu": 5.44, "U": 1.81}, "method": "Learned potentials made this structure. NEP89 quenched the two films, and PET-MAD relaxed them, and then, with every mass set to 25 u, melted the middle of the stack at 5000 K, held it at 3200 K for 4.5 ps, cooled it to 1400 K in 9 ps and then to 100 K, and relaxed it. r²SCAN in VASP at 420 eV (PAW, Γ point, dipole correction) then relaxed it for up to 12 steps, towards 0.12 eV/Å. Atoms tagged 0 stayed where the potentials put them, and those tagged 2 moved as one body. A threshold shift is the vacuum step of a blank, which is the same stack with a layer of HfO₂, less this stack's. The learned potential is poor for open 4f shells, so it melted Y in place of Eu, and only the DFT relaxation tells the two apart. There Eu is trivalent, with its 4f electrons held in the core, so their levels are left out of the gap. Our DFT code has no PAW file of Eu, Gd or Yb with 4f in the core, so VASP calculated these cells. The undoped ones are our DFT code's.", "check_against_measurements": "This method missed its check: for six elements, differences between mean shifts were 0.32 V off, where 0.25 was allowed and predicting no change gives 0.44. That supports a large change's direction, and not its size. The other quantities are unchecked. No measured shift was compared for Eu. No measured shift was compared for U.", "limits": "There is no silicon channel, gate metal or fixed charge, and the layer was put at the interface by hand. The potentials have no explicit long-range electrostatics. PET-MAD's energies favour large dipoles more than r²SCAN's do, so it probably exaggerates differences between layers. The slab's free faces can set its gap. The melt's height is fixed by an assumed volume for each oxide, which the added thickness mostly repeats.", "note": "This is one small glass. Its step scatters from glass to glass by 0.6 to 1.2 V, depending on the layer, so only the mean of many is a prediction. A state's shares are of its weight inside VASP's PAW spheres, and another division would give other shares.", "zero_of_the_shifts": "The blank only adds HfO₂ to HfO₂, which should shift nothing, yet its vacuum step lies 0.26 ± 0.05 V from that of the stack with no layer, for an unknown cause. So the zero of these shifts is unsure by about that much, and those from the blank were mostly more negative than the measured ones.", "threshold_shift_of_all_cells_V": {"mean": -0.337, "standard_error": 0.071, "cells": 123, "mean_from_the_stack_with_no_layer": -0.099}, "r2SCAN": {"vacuum_step_hafnia_less_silica_eV": -0.271, "slab_gap_eV": 0.788, "highest_filled_state_shares": {"O": 0.88, "Si": 0.0, "Hf": 0.1, "Eu": 0.02, "U": 0.0}, "lowest_empty_state_shares": {"O": 0.03, "Si": 0.0, "Hf": 0.01, "Eu": 0.0, "U": 0.96}, "threshold_shift_V": -0.727, "largest_force_left_eV_per_angstrom": 2.724, "dopants": {"Eu": {"effective_coordination_number": 6.1, "oxygen_bond_angstrom": 2.339, "share_of_its_oxygens_on_Si": 0.5, "share_of_its_oxygens_on_Hf": 0.66}, "U": {"effective_coordination_number": 4.52, "oxygen_bond_angstrom": 2.036, "share_of_its_oxygens_on_Si": 0.0, "share_of_its_oxygens_on_Hf": 0.8}}, "Si_O_Si_bridges": 41, "oxygens_on_one_Si": 15, "O_O_bonds": 0}, "structure_from_the_learned_potentials": {"cell_angstrom": [10.5, 10.5, 30.0], "elements": "O O Si Si Si Si O Si O O O Si O O O O O O O O Si Si Si Si O O O O O O O Si O O O O O O Si O Si O O O Si Si Si Si O O Si Si Si O O O Si O O O O O O Si Si Si O O O O O O Hf O O O Hf O Hf O O Hf Hf O Hf O O O O Hf O Hf Hf O O O O O O O O O O O O O O O O Hf O O Hf Hf O Hf O O O O Hf Hf Hf O Hf Hf Hf Hf O O O O O O Hf O O O O Hf Hf O O Hf O Eu O O Eu Eu Eu U O O U O O O O O Eu O O O Eu O O", "tags": "01000011111001110101001001000010001001101101101111101111101100010011000011211122222122212221112211222121211111121222211212121221121122211211212111111111111111111111111", "positions_angstrom": [[1.488, 1.186, 7.271], [3.767, 1.614, 10.136], [5.208, 3.607, 6.615], [2.001, 6.512, 8.836], [0.108, 1.765, 7.965], [2.524, 10.424, 7.045], [8.406, 5.384, 14.684], [4.948, 7.74, 16.172], [4.402, 4.487, 10.365], [2.423, 3.356, 11.734], [4.918, 2.655, 12.252], [10.142, 4.735, 8.265], [2.964, 9.984, 8.564], [9.279, 7.546, 10.399], [4.627, 9.598, 10.579], [5.587, 7.392, 19.96], [0.076, 7.246, 5.471], [8.699, 7.555, 13.135], [6.92, 10.474, 6.484], [6.415, 0.113, 12.365], [5.449, 0.636, 6.817], [6.545, 5.991, 6.757], [3.765, 7.734, 13.268], [3.738, 6.014, 6.48], [5.057, 3.62, 8.231], [6.805, 3.923, 10.129], [7.717, 6.801, 6.001], [5.443, 2.107, 6.138], [2.614, 6.814, 5.647], [1.752, 9.341, 6.113], [2.105, 7.273, 10.283], [5.653, 4.68, 9.295], [9.348, 0.839, 7.456], [1.266, 7.563, 7.84], [6.986, 8.525, 10.891], [9.539, 5.99, 7.445], [3.376, 6.123, 8.065], [2.772, 8.822, 12.544], [8.214, 4.244, 10.767], [9.103, 8.836, 6.586], [5.813, 9.342, 11.661], [0.194, 1.506, 9.583], [10.342, 3.314, 7.485], [8.623, 3.06, 11.807], [4.835, 3.265, 13.768], [9.23, 7.217, 6.401], [3.834, 3.027, 11.055], [7.098, 2.533, 15.639], [5.305, 8.196, 12.776], [9.236, 4.446, 9.558], [0.146, 0.442, 10.824], [4.172, 0.146, 9.442], [1.675, 8.411, 11.382], [8.093, 5.587, 11.741], [9.222, 7.823, 16.449], [0.382, 7.969, 12.288], [9.541, 6.827, 11.92], [7.96, 9.428, 8.681], [0.168, 1.02, 12.319], [9.123, 10.199, 10.844], [6.523, 4.466, 6.189], [3.907, 4.44, 6.052], [3.986, 0.092, 6.298], [8.37, 8.886, 10.153], [1.427, 7.761, 6.223], [8.323, 10.082, 7.254], [5.56, 4.7, 13.785], [3.39, 6.318, 12.713], [5.176, 6.732, 6.29], [1.083, 5.178, 8.876], [6.45, 5.825, 8.407], [5.37, 0.556, 8.437], [4.76, 0.882, 16.85], [1.28, 1.94, 16.402], [7.549, 4.273, 22.706], [6.458, 7.052, 15.819], [1.118, 6.431, 16.592], [6.822, 2.237, 19.587], [7.549, 8.054, 24.085], [0.554, 6.807, 22.504], [4.049, 4.279, 22.716], [5.8, 5.39, 22.99], [4.047, 8.057, 24.091], [8.53, 10.027, 17.908], [5.799, 0.146, 22.998], [0.549, 4.278, 22.716], [9.299, 1.508, 24.478], [9.414, 0.337, 20.841], [2.298, 1.513, 24.485], [4.049, 2.809, 24.109], [5.799, 1.51, 24.476], [7.409, 6.867, 20.325], [3.958, 10.204, 19.907], [3.07, 8.453, 19.782], [2.299, 9.205, 24.522], [2.299, 3.958, 24.529], [8.488, 8.39, 19.832], [1.21, 8.429, 17.193], [9.295, 3.953, 24.527], [0.552, 9.532, 22.706], [4.041, 1.56, 22.522], [8.613, 9.876, 14.389], [2.298, 6.763, 24.469], [0.766, 6.831, 14.712], [7.548, 1.555, 22.52], [6.194, 4.94, 20.779], [2.169, 4.902, 15.818], [5.513, 10.496, 18.527], [7.658, 5.726, 18.659], [8.169, 5.666, 16.71], [3.29, 3.148, 14.247], [4.037, 6.808, 22.505], [9.961, 8.784, 18.393], [0.551, 8.055, 24.09], [5.801, 9.201, 24.517], [2.299, 0.151, 23.003], [7.549, 9.528, 22.699], [9.503, 2.932, 20.036], [5.645, 10.399, 20.981], [4.047, 9.532, 22.706], [1.719, 10.452, 16.774], [0.549, 2.808, 24.11], [2.336, 3.439, 17.179], [9.3, 6.758, 24.458], [0.521, 1.296, 20.244], [9.299, 5.389, 22.99], [2.299, 5.395, 22.994], [3.793, 6.765, 19.435], [5.332, 9.312, 16.223], [5.802, 3.955, 24.528], [10.112, 5.278, 17.294], [0.448, 3.342, 14.055], [5.797, 6.761, 24.456], [0.551, 1.56, 22.523], [7.549, 2.806, 24.106], [2.225, 5.499, 18.254], [1.362, 3.182, 19.172], [9.298, 9.198, 24.515], [0.818, 10.03, 14.882], [10.152, 8.487, 14.413], [9.3, 0.145, 22.999], [4.118, 2.765, 17.3], [7.547, 6.802, 22.502], [9.298, 4.082, 13.477], [2.276, 0.499, 20.819], [8.323, 0.889, 12.844], [4.265, 7.086, 17.47], [9.04, 5.345, 20.853], [6.742, 6.392, 13.542], [1.999, 4.874, 13.407], [1.722, 1.54, 14.032], [7.709, 3.71, 20.311], [3.258, 0.42, 15.531], [7.364, 3.824, 16.58], [0.685, 5.122, 19.692], [3.911, 7.631, 14.891], [6.911, 1.16, 16.484], [2.388, 5.555, 20.743], [8.22, 2.491, 14.439], [10.43, 5.479, 12.339], [7.4, 0.03, 19.782], [5.641, 2.354, 14.873], [0.238, 6.969, 19.355], [0.504, 0.041, 18.62], [7.504, 9.49, 16.167], [3.14, 0.364, 18.125], [1.252, 9.777, 10.608]]}, "structure_after_r2SCAN": {"cell_angstrom": [10.5, 10.5, 30.0], "elements": "O O Si Si Si Si O Si O O O Si O O O O O O O O Si Si Si Si O O O O O O O Si O O O O O O Si O Si O O O Si Si Si Si O O Si Si Si O O O Si O O O O O O Si Si Si O O O O O O Hf O O O Hf O Hf O O Hf Hf O Hf O O O O Hf O Hf Hf O O O O O O O O O O O O O O O O Hf O O Hf Hf O Hf O O O O Hf Hf Hf O Hf Hf Hf Hf O O O O O O Hf O O O O Hf Hf O O Hf O Eu O O Eu Eu Eu U O O U O O O O O Eu O O O Eu O O", "tags": "01000011111001110101001001000010001001101101101111101111101100010011000011211122222122212221112211222121211111121222211212121221121122211211212111111111111111111111111", "positions_angstrom": [[1.488, 1.186, 7.271], [3.813, 1.601, 10.198], [5.208, 3.607, 6.615], [2.001, 6.512, 8.836], [0.108, 1.765, 7.965], [2.524, 10.424, 7.045], [8.55, 5.523, 14.502], [5.117, 7.938, 16.085], [4.397, 4.455, 10.384], [2.503, 3.284, 11.878], [4.938, 2.652, 12.362], [10.142, 4.735, 8.265], [2.964, 9.984, 8.564], [9.306, 7.561, 10.263], [4.644, 9.57, 10.542], [5.639, 8.347, 19.806], [0.076, 7.246, 5.471], [8.757, 7.688, 12.984], [6.92, 10.474, 6.484], [6.511, 0.387, 12.005], [5.449, 0.636, 6.817], [6.545, 5.991, 6.757], [3.979, 7.914, 13.307], [3.738, 6.014, 6.48], [5.057, 3.62, 8.231], [6.799, 3.944, 10.156], [7.717, 6.801, 6.001], [5.443, 2.107, 6.138], [2.614, 6.814, 5.647], [1.752, 9.341, 6.113], [2.166, 7.271, 10.275], [5.653, 4.68, 9.295], [9.348, 0.839, 7.456], [1.266, 7.563, 7.84], [7.026, 8.544, 10.923], [9.539, 5.99, 7.445], [3.376, 6.123, 8.065], [2.831, 8.718, 12.495], [8.224, 4.307, 10.744], [9.103, 8.836, 6.586], [5.89, 9.517, 11.594], [0.217, 1.54, 9.567], [10.342, 3.314, 7.485], [8.705, 3.167, 11.784], [5.065, 3.35, 13.833], [9.23, 7.217, 6.401], [3.895, 2.999, 11.125], [7.352, 2.743, 15.692], [5.413, 8.606, 12.88], [9.211, 4.437, 9.512], [0.192, 0.466, 10.786], [4.172, 0.146, 9.442], [1.75, 8.474, 11.308], [8.149, 5.686, 11.638], [9.434, 7.758, 15.897], [0.396, 8.102, 12.112], [9.582, 6.91, 11.801], [7.96, 9.428, 8.681], [0.193, 1.108, 12.244], [9.209, 10.184, 10.801], [6.523, 4.466, 6.189], [3.907, 4.44, 6.052], [3.986, 0.092, 6.298], [8.397, 8.906, 10.135], [1.427, 7.761, 6.223], [8.323, 10.082, 7.254], [6.08, 4.568, 13.713], [4.098, 6.406, 12.842], [5.176, 6.732, 6.29], [1.083, 5.178, 8.876], [6.45, 5.825, 8.407], [5.37, 0.556, 8.437], [5.001, 0.978, 16.535], [1.583, 2.169, 16.049], [7.793, 4.532, 22.152], [6.569, 7.155, 15.665], [1.046, 6.88, 16.41], [6.455, 2.945, 19.214], [7.794, 8.313, 23.531], [0.798, 7.067, 21.95], [4.294, 4.538, 22.162], [6.044, 5.649, 22.435], [4.292, 8.316, 23.537], [9.23, 10.366, 17.564], [6.044, 0.405, 22.444], [0.794, 4.537, 22.161], [9.543, 1.767, 23.924], [9.999, 0.362, 20.139], [2.542, 1.772, 23.931], [4.293, 3.068, 23.555], [6.044, 1.769, 23.922], [7.401, 7.508, 19.944], [4.447, 10.129, 19.498], [3.079, 8.562, 19.575], [2.544, 9.464, 23.968], [2.543, 4.217, 23.974], [8.615, 8.832, 19.424], [1.207, 8.805, 17.103], [9.54, 4.213, 23.973], [0.796, 9.791, 22.152], [4.286, 1.819, 21.968], [8.651, 10.005, 14.313], [2.542, 7.022, 23.915], [1.074, 7.208, 14.469], [7.792, 1.815, 21.966], [6.168, 5.65, 20.266], [2.106, 5.28, 15.623], [5.996, 10.474, 18.112], [7.627, 6.334, 18.304], [8.304, 6.009, 16.413], [3.565, 3.563, 14.44], [4.282, 7.067, 21.951], [10.481, 9.51, 18.802], [0.795, 8.314, 23.536], [6.046, 9.46, 23.963], [2.544, 0.41, 22.449], [7.794, 9.787, 22.145], [9.134, 3.005, 19.279], [5.985, 10.959, 20.452], [4.292, 9.792, 22.152], [1.966, 10.645, 16.404], [0.793, 3.068, 23.556], [2.584, 3.674, 16.739], [9.545, 7.017, 23.903], [1.06, 1.704, 19.82], [9.544, 5.648, 22.435], [2.543, 5.654, 22.44], [4.098, 7.022, 19.496], [5.56, 9.482, 15.883], [6.047, 4.214, 23.974], [10.182, 5.563, 17.308], [0.644, 3.585, 13.925], [6.042, 7.02, 23.902], [0.795, 1.819, 21.969], [7.793, 3.066, 23.552], [2.29, 5.858, 17.908], [1.473, 3.513, 18.829], [9.542, 9.458, 23.961], [0.965, 10.22, 14.621], [10.227, 8.711, 14.155], [9.545, 0.404, 22.444], [4.24, 2.794, 17.133], [7.792, 7.061, 21.948], [9.445, 4.202, 13.385], [2.651, 0.702, 20.331], [8.374, 1.058, 12.819], [4.615, 7.331, 17.483], [9.248, 5.583, 20.27], [6.721, 6.542, 13.318], [2.146, 5.228, 13.375], [1.972, 1.791, 13.711], [7.69, 4.299, 19.577], [3.506, 0.638, 15.149], [7.565, 4.075, 16.607], [0.847, 5.493, 19.282], [3.936, 7.841, 14.929], [7.244, 1.423, 16.627], [2.636, 5.753, 20.342], [8.443, 2.682, 14.475], [10.527, 5.618, 12.208], [7.736, 0.896, 19.171], [5.88, 2.37, 14.911], [0.446, 7.36, 19.115], [1.068, 0.694, 18.186], [7.781, 9.534, 16.26], [3.568, 0.094, 17.69], [1.394, 9.885, 10.596]]}, "run_times": ["melt and quench of 2 cells with the learned potential PET-MAD, 64 runs (167 atoms): 3,577 to 6,317 s each on 4 vCPUs (AMD EPYC, Intel Xeon).", "r²SCAN relaxation in VASP, 128 runs (167 atoms): 1,064 to 16,756 s each on 16 vCPUs (AMD EPYC, Intel Xeon).", "HSE06 single point in VASP, 4 runs (167 atoms): 1,799 to 2,546 s each on 16 vCPUs (AMD EPYC)."]}